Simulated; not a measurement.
{"formula": "Mg3Si9B36C", "space_group": "R3m", "property": "large polarons", "method": {"name": "r²SCAN, by Fröhlich's model and Feynman's solution of it, from the band masses, the Born charges and the vibrations at Γ", "program": "dft", "known_error": "In our tests on six simple semiconductors and halides, the electrons' coupling lay within 20% of the value that follows from measurements in five (listed by Devreese, arXiv:cond-mat/0004497) and was half of it in CuCl (whose measured phonon we took from memory), and holes, edges of d or f bands and compounds of Pb, Bi or Po weren't tested."}, "notes": ["Masses are in electron masses, at the polar phonons' energy from each band edge, and α is the Fröhlich coupling. The model leaves out short-range forces, which can trap a carrier whatever its α.", "Here k is in the reciprocal vectors of the cell that is given.", "The remaining notes are on the crystal's structure and ground state.", "The gap in r²SCAN is typically 20 to 30% too narrow, by our tests."], "caution": "Some of these results are doubtful; see the notes after them.", "structure": {"cell": {"a": 10.084, "c": 16.382}, "sites": [["Mg", "9b", 0.1653, 0.8347, 0], ["Si", "3a", 0, 0, 0.1011], ["Si", "3a", 0, 0, 0.2445], ["Si", "3a", 0, 0, 0.6257], ["Si", "9b", 0.132, 0.868, 0.2769], ["Si", "9b", 0.2027, 0.7973, 0.7303], ["B", "9b", 0.0969, 0.9031, 0.5676], ["B", "9b", 0.1482, 0.8518, 0.4004], ["B", "9b", 0.1901, 0.8099, 0.6062], ["B", "9b", 0.2474, 0.7526, 0.4404], ["B", "18c", 0.0034, 0.1765, 0.8694], ["B", "18c", 0.0084, 0.3035, 0.5539], ["B", "18c", 0.0438, 0.3714, 0.4519], ["B", "18c", 0.1557, 0.4876, 0.1384], ["C", "3a", 0, 0, 0.7371]], "relaxed_in": "r²SCAN", "starting_structure": "a calculated one from the Materials Project"}, "values": {"electron_frohlich_coupling": 1.05, "electron_polaron_binding_meV": 22, "electron_polaron_mass_m_e": 0.49, "hole_frohlich_coupling": 1.59, "hole_polaron_binding_meV": 34, "hole_polaron_mass_m_e": 1.2, "mean_longitudinal_polar_phonon_meV": 21}, "ground_state": {"method": "r²SCAN", "program": "dft", "energy_above_hull_meV_per_atom": 0, "magnetic_order": "none"}, "notes_on_the_results": {"notes": ["ε∞ is 9.01 and ε₀ is 20.3, and 1/ε∞ − 1/ε₀, as a mean over directions, is 0.0614. The longitudinal polar modes that screen most lie between 11 and 30 meV.", "Electrons, at the zone-boundary point k = (0.5, 0, 0.5): the conductivity mass is 0.40, and α uses ⟨√m⟩² = 0.42. Summed over the polar modes, α is 1.05, and with a mean phonon of 21 meV the length √(ħ/2mω) is 20.8 Å. The polaron is bound by 22.2 meV, and its mass is 0.49.", "Holes, at the zone-boundary point k = (0.5, 0, 0.5): the conductivity mass is 0.88, and α uses ⟨√m⟩² = 0.97. Summed over the polar modes, α is 1.59, and with a mean phonon of 21 meV the length √(ħ/2mω) is 13.7 Å. The polaron is bound by 34.0 meV, and its mass is 1.2. With the band's anisotropy, the coupling is taken to add to the polaron's mass as α = 1.85 would in a round band. By direction and band, the masses run from about 0.58 to 2.7 or more, so one mass stands for them only roughly.", "With so narrow a calculated gap, ε∞ and a light band's mass can be far off, and the polarons' values with them."]}, "run_times": {"this_property": ["r²SCAN DFPT Γ-point phonons, permittivity and Born charges with their ground state (49 atoms, 50 k-points, further k-points of its own for the field's response): 10 min on 16 vCPUs (Intel Xeon).", "r²SCAN DFPT Γ-point phonons with their ground state (49 atoms, 175 k-points): 10 min on 16 vCPUs (Intel Xeon).", "r²SCAN single point with band energies (49 atoms, 3×3×3 k-mesh, bands at 98 k-points): 40 s on 16 vCPUs (Intel Xeon).", "r²SCAN single point with band energies (49 atoms, 3×3×3 k-mesh, bands at 3 k-points): 32 s on 4 vCPUs (Intel Xeon).", "Together these used 5.6 vCPU-hours."]}}